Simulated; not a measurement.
{"formula": "Zr3Co2Au3", "space_group": "P-62m", "property": "orbital make-up of the electronic states", "method": {"name": "r²SCAN, with Löwdin's projections of the states", "program": "our DFT code", "known_error": "In our tests on 61 crystals, our DFT code and VASP agreed within 0.05 eV on a centre and 1 point on a share nine times in ten, but another choice of orbitals often changes a share by 10 to 60% of itself, and typically moves a centre by 0.1 eV, or by 0.3 for an early metal's d and 0.7 for a metal's p."}, "notes": ["Our DFT code projects the states on free atoms' orbitals, made orthogonal by Löwdin's method, and our own script averages over energy, so counts and shares are approximate.", "A shell's centre is the mean energy of the middle 80% of its filled states, over all its element's atoms, and its marks are the means around their 10% and 90% points. Its count includes its share of the bonds, so a formally empty shell has one too.", "Energies are from the Fermi level, and states are counted down to −12 eV, or −17 for Zr 4d. A shell may have gaps between its marks, so its centre is a mean and needn't be a level. Weight in a distant band can pull a mark far out, and the centre too.", "Densities of states are of both spins, and are converged to about 5%, except beside narrow peaks and in dips. Those at the Fermi level are averaged over about 0.1 eV, so beside a steep edge they take in its tail.", "The rest of the states lies in shells that aren't named, such as most elements' outer s, or in no orbital, as between the atoms. Most metals' empty p shells aren't projected on, so their neighbours' counts and shares take in part of that weight.", "These states are calculated without spin–orbit coupling, which would split Au 5d.", "The remaining notes are on the crystal's structure and ground state.", "r²SCAN puts the magnetic metals Cr, Fe and Co too low in energy beside many of their compounds, so one that has been made can seem unstable, most of all where that element is among its competing phases.", "r²SCAN can give a metal moments that are too large, or that the real one lacks, and can choose the wrong order."], "values": {"filled_shells": {"Zr 4d": {"electrons_per_atom": 3.2, "centre_eV": -2.51, "lower_mark_eV": -5.7, "upper_mark_eV": -0.4}, "Co 3d": {"electrons_per_atom": 7.9, "centre_eV": -1.86, "lower_mark_eV": -3.3, "upper_mark_eV": -0.8}, "Au 5d": {"electrons_per_atom": 9.6, "centre_eV": -5.17, "lower_mark_eV": -6.2, "upper_mark_eV": -3.5}}, "states_at_the_fermi_level_per_eV_per_atom": 0.55, "mean_states_per_eV_per_atom_in_ranges_from_the_fermi_level": {"−1.5 to 0 eV": 0.85, "−0.3 to 0 eV": 0.59, "0 to 0.3 eV": 0.6, "0 to 1.5 eV": 0.75}, "shares_at_the_fermi_level_percent": {"Zr 4d": 54, "Co 3d": 16, "Au 5d": 9, "the rest": 21}, "states_at_the_fermi_level_per_eV_per_atom_of_its_element": {"Zr 4d": 0.8, "Co 3d": 0.35, "Au 5d": 0.14}}, "structure": {"cell": {"a": 7.027, "c": 3.236}, "sites": [["Zr", "3f", 0.4175, 0, 0], ["Co", "2d", "1/3", "2/3", 0.5], ["Au", "3g", 0.7656, 0, 0.5]], "relaxed_in": "r²SCAN", "starting_structure": "a guess, made by putting other elements into a known structure and scaling its cell"}, "ground_state": {"method": "r²SCAN", "program": "our DFT code", "energy_above_hull_meV_per_atom": 22, "magnetic_order": "antiferromagnetic"}, "notes_on_the_results": {"notes": ["Within 1.5 eV of the Fermi level the density of states, per eV and atom and averaged over about 0.1 eV, is highest (1.57) at −1.35 eV. It stays above half of that from −2.68 to −1.18 eV, which reaches beyond those 1.5 eV. Within 1.5 eV of the Fermi level it is lowest (0.36) at +0.50 eV."]}, "run_times": {"this_property": ["Our DFT code, r²SCAN single point with density of states (8 atoms, 396 k-points, 2,420-point k-mesh for the density of states, spin-polarised): 62 s on 16 vCPUs (AMD EPYC)."]}}